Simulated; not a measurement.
{"formula": "KTl2RuBr8", "space_group": "P2/m", "property": "optical response and colour of a metal", "method": {"name": "r²SCAN+rVV10", "program": "dft", "known_error": "In our tests on 21 metals, its reflectance near 633 nm missed the measured one by 4 percentage points in the median, but by 19 to 28 in copper, TiN and AuAl₂, and in an earlier test by 38 in VN."}, "notes": ["The spectrum is that of independent particles, without local fields or spin–orbit coupling. The free electrons' damping isn't calculated, but taken as 0.1 eV. The transitions between bands are smeared by 0.1 eV, and their lifetimes, which would smooth peaks and dips, are left out.", "A reflectance is a flat surface's at normal incidence, and the colour is that of its mirror reflection in daylight. They and ε are means over polarisations. The film is free-standing and has that mean ε, and the sunlight is AM1.5G. The sphere is far smaller than the wavelength, and a value for a range is a mean over photon energy. The dip is the lowest clear local minimum from 390 to 750 nm, and its place is only rough.", "The lowest plasmon is taken as the first energy at which ε₁ rises through zero with an ε₂ under 2, or under 5 if that zero is sharp. The strongest peak of energy loss can lie far higher. Over 8 eV ε₁ often grazes zero, so the plasmon can be many eV wide, and another zero could have counted. Its energy hasn't been tested against measurement."], "caution": "The crystal's structure or ground state is in some doubt; see the notes after the results.", "structure": {"cell": {"a": 6.213, "b": 8.898, "c": 7.105, "beta": 110.8}, "sites": [["K", "1a", 0, 0, 0], ["Tl", "2k", 0, 0.251, 0.5], ["Ru", "1b", 0, 0.5, 0], ["Br", "2m", 0.3013, 0, 0.7042], ["Br", "2n", 0.2445, 0.5, 0.7916], ["Br", "4o", 0.2501, 0.3037, 0.2263]], "relaxed_in": "r²SCAN+rVV10", "starting_structure": "a calculated one from the Alexandria database"}, "values": {"unscreened_plasma_energy_of_free_electrons_eV": 1.49, "least_unscreened_plasma_energy_over_polarisations_eV": 1.24, "polarisation_of_plasmon_and_onset": "in the direction in which the crystal conducts best", "lowest_plasmon_eV": 14.17, "interband_onset_eV": null, "reflectance_percent": {"450 nm": 14, "550 nm": 15, "633 nm": 14, "650 nm": 14}, "permittivity_at_633_nm": {"ε1": 3.6, "ε2": 2.2}, "dip_in_reflectance": {"wavelength_nm": 430, "reflectance_percent": 13}, "interband_ε2": {"0.5 eV": 5.5, "0.75 eV": 7.5, "1 eV": 5.3, "1.25 eV": 3.4, "1.5 eV": 2.8, "2 eV": 2.2, "3 eV": 1.7, "5 eV": 2.3}, "colour_CIELAB": {"L*": 45, "a*": -3, "b*": 1, "C*": 3}, "sunlight_absorbed_by_an_opaque_piece_percent": 79, "daylight_through_a_10_nm_film_percent": 77, "width_of_hyperbolic_range_eV": 0.0, "absorption_of_a_small_sphere_in_water_um2_per_um3": {"400 to 700 nm": 9.3, "700 to 1350 nm": 10}, "mean_interband_ε2_from_800_to_2500_nm": 4.9}, "ground_state": {"method": "r²SCAN+rVV10", "program": "dft", "energy_above_hull_meV_per_atom": 70, "magnetic_order": "none"}, "notes_on_the_results": {"notes": ["The free electrons' plasma energy is 1.49 eV (1.9 at 12° from c, 1.2 at 33° from a and 1.2 along b). The plasmon is given for light polarised in the direction in which the crystal conducts best. That polarisation's ε₁ first rises through zero at 0.48 eV, but with an ε₂ of 11 that is too damped to count as a plasmon. The lowest zero that is sharp, or has little loss, is the plasmon at 14.17 eV.", "Up to 8 eV, the mean ε₂ of the transitions between bands has local peaks of 7.8 at 0.8 eV, 3.6 at 4.2 eV and 4.4 at 6.6 eV. For light polarised in the direction in which the crystal conducts best, the ε₂ of the transitions between bands is already over 1 at 0.3 eV, the lowest energy that is looked at, so no onset is given. A clear window, in which it stays under 1 just above the plasmon, is looked for only where the plasmon lies under 5 eV.", "At 633 nm, by axis, ε is 2.0 + 1.9i along c, 3.1 + 1.9i along b and 5.8 + 2.8i perpendicular to the bc plane. Depending on the polarisation, the reflectance runs from 10 to 20%, a contrast of 10 points.", "Between 0.5 and 5 eV, a small sphere of it in water absorbs with its most prominent peak at 4.48 eV, where its cross-section for each volume is 28 μm² per μm³ and ε is 3.0 + 4.4i for the polarisation that absorbs most. The sphere's plasmon needs ε₁ near −3.5 and a small ε₂.", "From 0.82 eV to 1.49 eV, ε₁ is negative for one polarisation and positive for another, and that is the widest of several such stretches. But to count as hyperbolic it has to be larger in size than ε₂ in both, and no such range is 0.05 eV wide. Within that stretch it comes nearest at 1.20 eV, where ε is −4.4 + 4.6i along c and 4.5 + 0.56i perpendicular to the bc plane.", "The remaining notes are on the crystal's structure and ground state.", "The crystal's strongest bonds, judged by their lengths, formed layers before its relaxation, and now form a three-dimensional network.", "In our runs, under 1% of the halogen-rich crystals that began from a measured structure were metals without moments. So the real crystal may distort, split its valences or take moments, and have a gap, though HSE06 seldom opened one in such a metal's own structure."]}, "run_times": {"this_property": ["r²SCAN+rVV10 single point with independent-particle optics (12 atoms, 168 k-points, 84-point k-mesh for the optics, 159 bands, k·p interpolation between the k-points): 64 s on 16 vCPUs (Intel Xeon)."]}}